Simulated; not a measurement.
{"formula": "TlSmS2", "space_group": "R-3m", "property": "phonon spectrum", "method": {"name": "harmonic phonons by finite displacements in r²SCAN+rVV10", "program": "Our DFT code for the forces and phonopy 4.13 for the interpolation, with our own scripts for the force constants and sums", "known_error": "In our tests of r²SCAN on insulators without moments, the highest optical frequency at Γ, without any longitudinal shift, was typically 1.3% from the measured one (91 crystals) and the entropy at 298 K 1.2% (62), with nine in ten within about 6 and 4%, but one soft polar mode was 30% too low."}, "notes": ["The force constants are from frozen waves at 8 distinct wavevectors, on a superlattice that is at least 16 Å across.", "The LO–TO splitting is from Born charges and ε∞ found by perturbation theory in our DFT code with r²SCAN.", "The optical frequencies at Γ are without the shift of the longitudinal modes.", "The sums over the modes are given whether or not the crystal survives to each temperature, and leave out anharmonicity and thermal expansion.", "The sums also lack the part of the 4f electrons that are held in the core.", "An instability between the calculated wavevectors could be missed, as could a weak one to a uniform strain.", "The Debye temperature is that of a Debye spectrum with the same mean frequency, and can lie far from the usual one, which rests on the sound waves.", "The dispersion's lines are in the reciprocal axes of the conventional cell, and run from Γ up to the wave that doubles the primitive cell. A point with * is interpolated, which is least sure for the lowest branches, and can make a real mode imaginary. At ζ = 0 the longitudinal modes have their shift for that direction.", "Wavevectors q are in the reciprocal axes of the conventional cell.", "The vibrations are calculated without spin–orbit coupling, which can shift them with such heavy atoms.", "Our tests of these vibrations against measurement had no crystal with a partly filled 4f shell in the core.", "The remaining notes are on the crystal's structure and ground state.", "Sm is calculated as trivalent, with its 4f electrons held in the core, so their moment and levels are left out. Its PAW file is pslibrary's, regenerated with an added f projector that was set by agreement with VASP.", "Sm's empty 4f level may really lie below the conduction band, and narrow the gap.", "The gap in r²SCAN+rVV10 is typically 20 to 30% too narrow, by our tests.", "The ground state's values with spin–orbit coupling are our DFT code's without it, plus the changes that VASP finds in r²SCAN, since our DFT code can't add it with our PAW files that hold 4f electrons in the core."], "values": {"has_imaginary_modes": false, "highest_frequency_cm-1": 284, "optical_frequencies_at_gamma_cm-1": [45, 45, 74, 173, 173, 207, 216, 216, 268], "highest_longitudinal_frequency_at_gamma_cm-1": 284, "frequencies_at_zone_boundary_cm-1": {"q = (0, 0, 3/2)": [32, 32, 42, 42, 72, 75, 180, 180, 212, 212, 269, 282], "q = (0, 1/2, 1)": [37, 37, 45, 75, 83, 144, 186, 191, 211, 212, 216, 272], "q = (1/2, 0, 1/2)": [38, 39, 55, 76, 84, 142, 183, 195, 203, 221, 232, 265]}, "dispersion_cm-1": {"(ζ, 0, 0)": {"ζ = 0": [0, 0, 0, 45, 48, 74, 173, 207, 216, 216, 268, 280], "ζ = 3/8*": [37, 39, 52, 78, 79, 132, 192, 192, 204, 220, 226, 272], "ζ = 3/4": [30, 33, 45, 63, 75, 102, 181, 191, 211, 213, 241, 271], "ζ = 9/8*": [31, 32, 48, 51, 66, 80, 182, 194, 209, 211, 263, 275], "ζ = 3/2": [37, 37, 45, 75, 83, 144, 186, 191, 211, 212, 216, 272]}, "(ζ, ζ, 0)": {"ζ = 0": [0, 0, 0, 45, 48, 74, 173, 207, 216, 216, 268, 280], "ζ = 1/6*": [34, 37, 47, 75, 80, 110, 192, 198, 208, 215, 233, 276], "ζ = 1/4": [37, 42, 49, 72, 102, 133, 187, 202, 205, 219, 220, 267], "ζ = 1/3*": [36, 48, 48, 73, 127, 127, 189, 200, 204, 220, 229, 262], "ζ = 1/2": [37, 37, 45, 75, 83, 144, 186, 191, 211, 212, 216, 272]}, "(0, 0, ζ)": {"ζ = 0": [0, 0, 0, 45, 45, 107, 173, 173, 216, 216, 268, 284], "ζ = 3/8*": [12, 12, 20, 45, 45, 104, 174, 174, 216, 216, 268, 283], "ζ = 3/4*": [22, 22, 39, 45, 45, 98, 176, 176, 214, 214, 268, 283], "ζ = 9/8*": [29, 29, 43, 43, 57, 88, 178, 178, 212, 212, 269, 282], "ζ = 3/2": [32, 32, 42, 42, 72, 75, 180, 180, 212, 212, 269, 282]}}, "density_of_states": {"bin_width_cm-1": 20, "percent_of_modes": [0, 14, 12, 10, 6, 3, 4, 1, 1, 14, 17, 7, 1, 8, 0]}, "mean_frequency_cm-1": 142, "mean_frequency_by_element_cm-1": {"Tl": 44, "Sm": 109, "S": 208}, "debye_temperature_of_the_mean_frequency_K": 273, "widest_gap_cm-1": 29, "branch_groups": [{"branches": 6, "range_cm-1": [0, 144], "kinetic_energy_percent": {"Tl": 50, "Sm": 42}}, {"branches": 6, "range_cm-1": [173, 284], "kinetic_energy_percent": {"S": 92}}], "zero_point_energy_meV_per_atom": 26.4, "vibrational_free_energy_meV_per_atom": {"50 K": 25, "100 K": 18, "200 K": -8, "298 K": -45, "600 K": -201, "1000 K": -469}, "vibrational_entropy_J_per_K_mol_atoms": {"50 K": 8.0, "100 K": 17.5, "200 K": 31.4, "298 K": 40.7, "600 K": 57.6, "1000 K": 70.3}, "isochoric_heat_capacity_J_per_K_mol_atoms": {"50 K": 10.2, "100 K": 17.3, "200 K": 22.4, "298 K": 23.7, "600 K": 24.6, "1000 K": 24.8}, "isochoric_specific_heat_at_298_K_J_per_g_K": 0.226, "mean_on_site_force_constant_N_per_m": {"Tl": 26, "Sm": 130, "S": 86}, "rms_displacement_along_one_axis_at_298_K_Å": {"Tl": 0.149, "Sm": 0.091, "S": 0.097}, "rms_displacement_along_one_axis_at_0_K_Å": {"Tl": 0.045, "Sm": 0.036, "S": 0.053}, "rms_displacement_by_axis_at_298_K_Å": {"Tl": {"c": 0.151, "perpendicular to c": 0.147}, "Sm": {"c": 0.104, "perpendicular to c": 0.083}, "S": {"c": 0.1, "perpendicular to c": 0.096}}}, "structure": {"cell": {"a": 4.081, "c": 22.326}, "sites": [["Tl", "3a", 0, 0, 0], ["Sm", "3b", 0, 0, 0.5], ["S", "6c", 0, 0, 0.2349]], "relaxed_in": "r²SCAN+rVV10", "starting_structure": "a calculated one from the Materials Project"}, "ground_state": {"method": "r²SCAN+rVV10", "program": "our DFT code", "energy_above_hull_meV_per_atom": 0, "magnetic_order_without_4f_moments": "none"}, "notes_on_the_results": {"notes": ["The zone's boundary is listed only where a wave doubles the cell. The softest mode there has 100% of its kinetic energy on Tl, and moves the atoms mostly perpendicular to c. Tl moves furthest."]}, "run_times": {"this_property": ["Our DFT code, r²SCAN+rVV10 single point, 7 runs (4 atoms, 256 k-points): 13 to 29 s each on 4 vCPUs (AMD EPYC), summing to 2.5 min.", "Our DFT code, r²SCAN+rVV10 single point, 27 runs: from 11 s (8 atoms, 128 k-points) to 34 s (16 atoms, 64 k-points) on 16 vCPUs (AMD EPYC), summing to 8.5 min.", "Our DFT code, r²SCAN DFPT permittivity and Born charges with their ground state (4 atoms, 196 k-points, 256-point k-mesh for the field's response in a reduced basis, 1,920-point k-mesh for the sum of the electric susceptibility): 3.8 min on 4 vCPUs (Intel Xeon 6975P-C).", "phonopy, phonon spectrum and thermal properties from given force constants (4 atoms): 2 s on 4 vCPUs (AMD EPYC).", "phonopy, phonon density of states from given force constants (4 atoms): 2 s on 4 vCPUs (AMD EPYC).", "phonopy, phonon dispersion from given force constants (4 atoms): 2 s on 4 vCPUs (Intel Xeon).", "Together these used 2.7 vCPU-hours."]}}